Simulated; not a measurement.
{"formula": "Ba2NiO4", "space_group": "I4/mmm", "property": "optical response and colour of a metal", "method": {"name": "r²SCAN+U (U = 2.4 eV on Ni)", "program": "dft", "known_error": "In our tests on 21 metals, its reflectance near 633 nm missed the measured one by 4 percentage points in the median, but by 19 to 28 in copper, TiN and AuAl₂, and in an earlier test by 38 in VN."}, "notes": ["The spectrum is that of independent particles, without local fields or spin–orbit coupling. The free electrons' damping isn't calculated, but taken as 0.1 eV. The transitions between bands are smeared by 0.1 eV, and their lifetimes, which would smooth peaks and dips, are left out.", "A reflectance is a flat surface's at normal incidence, and the colour is that of its mirror reflection in daylight. They and ε are means over polarisations. The film is free-standing and has that mean ε, and the sunlight is AM1.5G. The sphere is far smaller than the wavelength, and a value for a range is a mean over photon energy.", "These are the figures of the magnetic order that is given, and can change much with that order. The plasma energy and colour can be far off if the moments are false.", "The lowest plasmon is taken as the first energy at which ε₁ rises through zero with an ε₂ under 2, or under 5 if that zero is sharp. The strongest peak of energy loss can lie far higher. Over 8 eV ε₁ often grazes zero, so the plasmon can be many eV wide, and another zero could have counted. Its energy hasn't been tested against measurement.", "The remaining notes are on the crystal's structure and ground state.", "r²SCAN+U can choose the wrong magnetic order, or give one to a crystal that really has none."], "caution": "The crystal's structure or ground state is in some doubt; see the notes after the results.", "values": {"unscreened_plasma_energy_of_free_electrons_eV": 2.27, "least_unscreened_plasma_energy_over_polarisations_eV": 1.5, "polarisation_of_plasmon_and_onset": "across c", "lowest_plasmon_eV": 19.67, "interband_onset_eV": null, "reflectance_percent": {"450 nm": 17, "550 nm": 22, "633 nm": 24, "650 nm": 24}, "permittivity_at_633_nm": {"ε1": 2.7, "ε2": 4.1}, "interband_ε2": {"0.5 eV": 7.7, "0.75 eV": 4.2, "1 eV": 3.6, "1.25 eV": 5.0, "1.5 eV": 5.4, "2 eV": 4.1, "3 eV": 2.6, "5 eV": 0.65}, "colour_CIELAB": {"L*": 53, "a*": 5, "b*": 10, "C*": 11}, "sunlight_absorbed_by_an_opaque_piece_percent": 72, "daylight_through_a_10_nm_film_percent": 67, "width_of_hyperbolic_range_eV": 0.01, "absorption_of_a_small_sphere_in_water_um2_per_um3": {"400 to 700 nm": 21, "700 to 1350 nm": 15}, "mean_interband_ε2_from_800_to_2500_nm": 4.7}, "structure": {"cell": {"a": 3.988, "c": 13.015}, "sites": [["Ba", "4e", 0, 0, 0.3586], ["Ni", "2a", 0, 0, 0], ["O", "4c", 0, 0.5, 0], ["O", "4e", 0, 0, 0.1478]], "relaxed_in": "r²SCAN+U (U = 2.4 eV on Ni)", "starting_structure": "a calculated one from the Alexandria database"}, "ground_state": {"method": "r²SCAN+U", "program": "dft", "energy_above_hull_meV_per_atom": 64, "magnetic_order": "ferrimagnetic"}, "notes_on_the_results": {"notes": ["The free electrons' plasma energy is 2.27 eV (2.6 across c and 1.5 along c). The plasmon is given for light polarised across c, where the crystal conducts best. That polarisation's ε₁ first rises through zero at 1.10 eV, but with an ε₂ of 4.1 that is too damped to count as a plasmon. With such a loss a zero counts only if its width is under a fifth of its energy, and this one's width is 0.46 eV. The lowest zero that is sharp, or has little loss, is the plasmon at 19.67 eV.", "Up to 8 eV, the mean ε₂ of the transitions between bands has local peaks of 5.7 at 1.4 eV and 3.0 at 5.6 eV. For light polarised across c, the ε₂ of the transitions between bands is already over 1 at 0.3 eV, the lowest energy that is looked at, so no onset is given. But it falls under 1 higher up. Counting only energies below 5 eV, it stays there longest from 3.47 eV, and that stretch ends at 5.41 eV. A clear window, in which it stays under 1 just above the plasmon, is looked for only where the plasmon lies under 5 eV.", "Between 0.5 and 5 eV, a small sphere of it in water absorbs with its most prominent peak at 2.88 eV, where its cross-section for each volume is 25 μm² per μm³ and ε is 0.94 + 2.6i for the polarisation that absorbs most. The sphere's plasmon needs ε₁ near −3.5 and a small ε₂.", "From 0.57 eV to 1.10 eV, ε₁ is negative for one polarisation and positive for another, and that is the widest of several such stretches. But to count as hyperbolic it has to be larger in size than ε₂ in both, and no such range is 0.05 eV wide. Within that stretch it comes nearest at 0.89 eV, where ε is −4.7 + 4.5i across c and 4.4 + 4.3i along c.", "The remaining notes are on the crystal's structure and ground state.", "The crystal comes out as a metal with its U, which suits insulators: a U favours moments, and an order of charges or orbitals that would open a gap can be missed."]}, "run_times": {"this_property": ["r²SCAN+U single point with independent-particle optics (7 atoms, 1,024 k-points, 48 empty bands, spin-polarised): 88 min on 4 vCPUs (Intel Xeon)."]}}